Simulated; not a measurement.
{"formula": "LiMnPO4", "space_group": "Pnma", "property": "the electronic and static permittivities, Born charges and optical vibrations at Γ", "method": {"name": "the dielectric response, starting from the crystal as relaxed in PBE+U (U = 3.9 eV on Mn)", "program": "our DFT code", "run_in": "PBE+U", "as_run": ["Our DFT code calculated the response to a field and the vibrations at Γ by perturbation theory in PBE+U, for the relaxed crystal, in its magnetic order."], "by_quantity": ["birefringence: PBE+U, of the electrons alone, at long wavelengths; in size", "refractive index: PBE+U, of the electrons alone, at long wavelengths"], "in_general": "Perturbation theory gives the electronic permittivity and, except in most magnets, the Born charges. Where it can't take the ground state's functional, another stands in. Harmonic vibrations give the ions' part. Against measurements, r²SCAN's electronic permittivity was typically 5% off (HSE06's 2%), at worst 31% high or 66% low, and the top frequency 3%. Across 120 crystals, r²SCAN's static permittivity was typically 4% off below 20, and 21% above. Our DFT code gives the electrons' response and force constants. A repeat uses VASP. Our own scripts take slopes where runs give only forces or Berry phases, impose symmetry and sum rules, find the modes, and apply Gonze and Lee's formulas."}, "notes": ["Our DFT code calculated the response to a field and the vibrations at Γ by perturbation theory in PBE+U, for the relaxed crystal, in its magnetic order."], "structure": {"cell": {"a": 10.609, "b": 6.182, "c": 4.797}, "sites": [["Li", "4a", 0, 0, 0], ["Mn", "4c", 0.2181, 0.25, 0.4716], ["P", "4c", 0.4085, 0.25, 0.9079], ["O", "4c", 0.0447, 0.25, 0.7141], ["O", "4c", 0.4042, 0.25, 0.2284], ["O", "8d", 0.1603, 0.5494, 0.2747]], "relaxed_in": "PBE+U (U = 3.9 eV on Mn)", "starting_structure": "a measured one from the Crystallography Open Database"}, "values": {"electronic_permittivity": 2.97, "static_permittivity": 13.4, "refractive_index": 1.724, "birefringence": 0.02, "lowest_optical_vibration_at_Γ_in_cm⁻¹": 63, "highest_vibration_at_Γ_without_the_longitudinal_shift_in_cm⁻¹": 1082, "highest_vibration_at_Γ_with_the_longitudinal_shift_in_cm⁻¹": 1118}, "notes_on_the_results": {"notes": ["Electronic permittivity ε∞, with the ions held: 3.00 along a, 2.97 along b and 2.94 along c, with a mean of 2.97. Well below the gap and above the vibrations, the mean gives a refractive index of 1.724, and the birefringence is 0.020.", "Born charges in e, as means over directions: Li +1.12 (principal values +0.81, +1.18 and +1.37), Mn +2.44 (principal values +2.16, +2.52 and +2.65), P +3.26, O1 −1.68 (principal values −2.46, −1.36 and −1.23), O2 −1.64 (principal values −2.46, −1.31 and −1.16), O3 −1.75 (principal values −2.45, −1.64 and −1.16).", "Static permittivity, with the ions free and the cell held: 11.1 along a, 19.4 along b and 9.64 along c, with a mean of 13.4. Of the 10.4 that the ions add to the mean, 4.06 comes from the vibration at 68 cm⁻¹ (kinetic energy 81% Li and 15% O), 1.10 from that at 209 cm⁻¹ (36% Mn, 32% Li and 25% O) and 1.06 from that at 194 cm⁻¹ (52% O and 37% Li). The polar vibrations' mean frequency, weighted by what each adds and taken over inverse squares, is 101 cm⁻¹.", "Optical vibrations at Γ, without the longitudinal shift, run from 63 to 1082 cm⁻¹, and number 81. The lowest one's kinetic energy is 62% Li and 25% O, and the highest one's 55% O and 43% P. With the field that a long polar wave brings, the highest frequency in any direction is 1118 cm⁻¹."]}, "run_times": {"this_calculation": ["Our DFT code, PBE+U DFPT Γ-point phonons, permittivity and Born charges with their ground state (28 atoms, 36 k-points, spin-polarised): 17 min on 16 vCPUs (Intel Xeon)."]}}